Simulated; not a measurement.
{"material": "amorphous SiO₂/largely crystalline HfO₂ with an oxide layer of 50% La and 50% Nb, at 10.9×10¹⁴ cations/cm²", "family": "thinner and thicker dipole layers between amorphous silica and largely crystalline hafnia", "design": {"dopant": "La", "codopant": "Nb", "share": 50, "cations": 12}, "added_cations_1e14_per_cm2": {"La": 5.44, "Nb": 5.44}, "method": "Learned potentials made this structure. NEP89 quenched the two films, and PET-MAD relaxed them, and then, with every mass set to 25 u, melted the middle of the stack at 5000 K, held it at 3200 K for 4.5 ps, cooled it to 1400 K in 9 ps and then to 100 K, and relaxed it. r²SCAN at 500 eV (PAW, Γ point, dipole correction) then relaxed it for up to 12 steps, towards 0.12 eV/Å. Atoms tagged 0 stayed where the potentials put them, and those tagged 2 moved as one body. The undoped stacks' and crystalline oxides' values were calculated beforehand in the DFT code, with the same PAW files. A threshold shift is the vacuum step of a blank, which is the same stack with a layer of HfO₂, less this stack's. The blank's layer has as many cations as this one. What HSE06 adds to the blank is taken from a blank with eight. No cell was tested for whether bonds still join the silica to the hafnia.", "check_against_measurements": "At this dose the method failed its check. With La, Al and Y, mean shifts from the blank were 0.37 V off, where predicting no shift gives 0.29, though the three came out in the measured order. From the stack with no layer, which wasn't the check's zero, they were 0.20 V off. The measured values were interpolated or scaled from other doses, and the other elements and quantities are unchecked at this one. Measured with La alone, in other stacks: −55 mV for each 10¹⁴/cm² (Suarez-Segovia et al., IEEE Electron Device Letters), and −0.35 V from a cap of unknown dose (Sato et al., VLSI Symposium 2008). No measured shift was compared for Nb.", "limits": "There is no silicon channel, gate metal or fixed charge, and the layer was put at the interface by hand. The potentials have no explicit long-range electrostatics. PET-MAD's energies favour large dipoles more than r²SCAN's do, so it probably exaggerates differences between layers. The slab's free faces can set its gap. The melt's height is fixed by an assumed volume for each oxide, which the added thickness mostly repeats.", "note": "This is one small glass. Its step scatters from glass to glass by 0.6 to 1.2 V, depending on the layer, so only the mean of many is a prediction. A state's shares are as the DFT code divides it among the atoms, and another division would give other shares.", "zero_of_the_shifts": "The blank only adds HfO₂ to HfO₂, which should shift nothing, yet its vacuum step lies 0.41 ± 0.05 V from that of the stack with no layer, for an unknown cause. So the zero of these shifts is unsure by about that much, and those from the blank were mostly more negative than the measured ones.", "threshold_shift_of_all_cells_V": {"mean": -0.447, "standard_error": 0.075, "cells": 128, "mean_from_the_stack_with_no_layer": -0.037}, "r2SCAN": {"vacuum_step_hafnia_less_silica_eV": -0.741, "slab_gap_eV": 3.158, "highest_filled_state_shares": {"O": 0.95, "Si": 0.0, "Hf": 0.04, "Nb": 0.0, "La": 0.0}, "lowest_empty_state_shares": {"O": 0.33, "Si": 0.01, "Hf": 0.02, "Nb": 0.62, "La": 0.03}, "threshold_shift_V": -0.727, "largest_force_left_eV_per_angstrom": 0.11, "dopants": {"La": {"effective_coordination_number": 5.01, "oxygen_bond_angstrom": 2.403, "share_of_its_oxygens_on_Si": 0.41, "share_of_its_oxygens_on_Hf": 0.24}, "Nb": {"effective_coordination_number": 4.42, "oxygen_bond_angstrom": 1.916, "share_of_its_oxygens_on_Si": 0.08, "share_of_its_oxygens_on_Hf": 0.46}}, "Si_O_Si_bridges": 42, "oxygens_on_one_Si": 12, "O_O_bonds": 0}, "structure_from_the_learned_potentials": {"cell_angstrom": [10.5, 10.5, 31.0], "elements": "O O Si O O O O O O O Si O O O Si Si O O Si Si O O Si Si O O Si O Si Si O Si Si Si Si Si O Si Si O Si O Si O O O O O Si O O O O O O Si O O O O O O O Si O O Si O O O O O O Hf Hf Hf O O O Hf O O O O O Hf O O O Hf Hf Hf O O O Hf O O O O O Hf O O O O O O O Hf O O O O Hf O Hf O O Hf Hf O O O Hf O O O O O Hf O Hf Hf Hf Hf O Hf O O O Hf O Hf O Nb O O O La La O O Nb O O O La Nb O O O La O O O O O La O O O Nb O Nb O O Nb O La", "tags": "101000101101001011110110100000111000111111111010111100001000001000010111221122212111221111121222212112122121221211111212211122222221111211122221111111111111111111111111111111111111", "positions_angstrom": [[6.409, 7.842, 12.534], [10.096, 2.97, 6.036], [1.072, 9.804, 11.214], [10.276, 7.886, 8.159], [8.275, 9.634, 7.515], [0.673, 5.413, 7.277], [7.908, 3.618, 10.365], [6.567, 9.819, 5.37], [1.494, 6.395, 9.68], [2.178, 0.157, 12.035], [7.968, 6.648, 6.384], [5.672, 1.701, 16.387], [10.433, 0.871, 7.58], [6.603, 4.826, 8.377], [5.084, 3.234, 16.422], [10.237, 1.318, 6.025], [1.307, 2.6, 13.162], [1.406, 5.062, 12.495], [6.253, 9.476, 12.535], [1.31, 3.557, 11.869], [8.426, 7.992, 5.529], [4.142, 1.375, 10.8], [7.465, 6.583, 12.258], [3.906, 7.888, 7.935], [3.363, 6.559, 11.645], [9.047, 0.356, 5.401], [1.273, 0.52, 8.411], [5.052, 3.951, 6.555], [8.095, 9.594, 5.903], [8.754, 8.41, 8.467], [7.273, 6.106, 10.716], [2.568, 7.348, 10.496], [3.282, 2.352, 9.831], [2.573, 0.771, 5.871], [4.541, 2.48, 7.006], [5.128, 10.182, 6.036], [1.538, 8.283, 11.38], [2.697, 5.943, 13.015], [8.754, 10.397, 10.836], [7.703, 2.821, 13.654], [6.764, 4.723, 9.994], [6.911, 5.489, 13.373], [3.769, 0.52, 12.123], [2.682, 3.435, 10.912], [10.086, 10.139, 11.78], [2.347, 10.496, 7.307], [8.931, 7.086, 12.608], [4.578, 6.407, 7.786], [9.3, 2.956, 9.912], [9.009, 1.314, 10.048], [3.567, 3.272, 15.996], [5.434, 4.224, 10.727], [7.896, 7.128, 7.954], [5.435, 1.147, 6.718], [3.135, 2.264, 6.21], [9.962, 4.317, 6.998], [4.023, 1.437, 13.423], [4.354, 2.448, 8.612], [2.32, 7.533, 7.696], [6.473, 6.124, 6.027], [8.878, 5.3, 6.274], [1.109, 0.936, 5.19], [3.706, 8.15, 9.572], [0.96, 6.769, 8.171], [9.624, 3.639, 8.445], [4.681, 8.892, 6.921], [5.628, 5.337, 7.178], [1.908, 1.816, 9.144], [3.78, 10.468, 5.112], [8.632, 9.041, 9.931], [9.866, 9.989, 15.152], [1.011, 9.995, 9.604], [5.762, 5.68, 23.878], [7.017, 2.178, 25.459], [8.611, 0.301, 20.354], [6.013, 2.14, 21.652], [8.485, 5.682, 24.064], [5.763, 2.178, 23.877], [5.725, 0.429, 25.834], [3.318, 7.425, 20.386], [5.723, 7.435, 25.833], [1.814, 0.439, 22.06], [9.266, 0.12, 17.993], [2.017, 9.98, 16.617], [0.47, 3.93, 25.826], [9.601, 7.43, 24.352], [8.615, 7.52, 18.487], [0.493, 1.543, 16.768], [4.15, 8.419, 15.92], [3.232, 0.41, 20.62], [5.583, 1.211, 18.409], [7.019, 9.177, 25.459], [4.474, 5.597, 20.218], [3.237, 2.181, 24.073], [5.765, 9.175, 23.876], [9.6, 3.93, 24.351], [0.471, 0.43, 25.826], [9.849, 5.931, 20.234], [8.487, 9.179, 24.065], [6.712, 3.967, 20.808], [9.842, 9.126, 20.335], [4.349, 7.433, 24.364], [2.066, 9.271, 20.126], [8.166, 7.428, 25.882], [2.912, 3.93, 25.886], [4.566, 7.304, 22.18], [5.724, 3.932, 25.834], [9.908, 3.88, 22.197], [8.164, 3.93, 25.878], [1.762, 9.179, 25.459], [9.792, 0.538, 22.089], [0.47, 7.43, 25.826], [4.97, 8.005, 18.481], [4.466, 9.188, 20.605], [5.874, 5.744, 21.747], [4.644, 3.88, 22.223], [0.601, 2.225, 21.72], [0.513, 5.674, 23.87], [3.968, 5.183, 13.696], [1.763, 5.678, 25.458], [7.018, 5.68, 25.459], [1.877, 7.364, 21.8], [4.615, 0.57, 22.22], [0.495, 3.874, 17.879], [9.6, 0.431, 24.353], [3.235, 9.183, 24.073], [2.911, 0.431, 25.888], [3.235, 5.682, 24.072], [0.51, 2.178, 23.871], [8.166, 0.429, 25.881], [4.351, 0.431, 24.364], [7.276, 9.102, 20.087], [8.594, 7.486, 20.656], [0.783, 9.152, 21.752], [6.022, 9.179, 21.808], [4.351, 3.933, 24.362], [9.297, 5.196, 15.077], [3.224, 3.898, 20.66], [1.917, 3.917, 22.126], [0.512, 9.175, 23.871], [8.483, 2.179, 24.065], [1.764, 2.18, 25.458], [2.909, 7.43, 25.886], [0.633, 5.583, 21.765], [6.53, 10.066, 17.726], [6.883, 8.054, 17.987], [6.053, 4.212, 15.518], [7.173, 8.146, 16.147], [8.376, 4.077, 18.372], [2.187, 1.732, 14.998], [10.351, 7.319, 14.281], [2.059, 6.981, 14.064], [2.471, 7.476, 18.286], [9.866, 2.502, 17.941], [3.867, 0.154, 18.46], [0.107, 7.997, 16.706], [9.902, 1.948, 19.825], [5.339, 3.492, 12.767], [6.785, 4.734, 18.887], [6.43, 6.025, 17.506], [6.317, 9.91, 14.058], [7.382, 10.344, 11.707], [7.515, 0.191, 15.664], [4.606, 2.088, 20.161], [4.734, 9.729, 12.019], [7.092, 1.554, 19.666], [2.099, 2.213, 20.234], [7.173, 0.435, 21.902], [5.493, 6.778, 14.953], [5.413, 3.483, 18.041], [6.962, 6.311, 19.995], [9.897, 7.428, 22.279], [0.1, 9.87, 16.824], [8.538, 2.577, 16.313], [3.47, 8.876, 17.523], [0.003, 3.333, 10.926], [1.955, 5.443, 20.071], [8.004, 3.9, 15.056], [7.137, 7.442, 22.133], [0.347, 6.188, 18.229]]}, "structure_after_r2SCAN": {"cell_angstrom": [10.5, 10.5, 31.0], "elements": "O O Si O O O O O O O Si O O O Si Si O O Si Si O O Si Si O O Si O Si Si O Si Si Si Si Si O Si Si O Si O Si O O O O O Si O O O O O O Si O O O O O O O Si O O Si O O O O O O Hf Hf Hf O O O Hf O O O O O Hf O O O Hf Hf Hf O O O Hf O O O O O Hf O O O O O O O Hf O O O O Hf O Hf O O Hf Hf O O O Hf O O O O O Hf O Hf Hf Hf Hf O Hf O O O Hf O Hf O Nb O O O La La O O Nb O O O La Nb O O O La O O O O O La O O O Nb O Nb O O Nb O La", "tags": "101000101101001011110110100000111000111111111010111100001000001000010111221122212111221111121222212112122121221211111212211122222221111211122221111111111111111111111111111111111111", "positions_angstrom": [[6.514, 7.778, 12.374], [10.096, 2.97, 6.036], [1.114, 9.763, 11.234], [10.276, 7.886, 8.159], [8.275, 9.634, 7.515], [0.673, 5.413, 7.277], [7.894, 3.531, 10.333], [6.567, 9.819, 5.37], [1.506, 6.373, 9.665], [2.234, 0.051, 12.107], [7.968, 6.648, 6.384], [5.814, 1.653, 16.19], [10.433, 0.871, 7.58], [6.603, 4.826, 8.377], [5.233, 3.183, 16.224], [10.237, 1.318, 6.025], [1.355, 2.561, 13.092], [1.526, 5.056, 12.51], [6.312, 9.398, 12.464], [1.356, 3.566, 11.847], [8.426, 7.992, 5.529], [4.06, 1.244, 10.68], [7.628, 6.565, 12.151], [3.906, 7.888, 7.935], [3.447, 6.524, 11.549], [9.047, 0.356, 5.401], [1.273, 0.52, 8.411], [5.052, 3.951, 6.555], [8.095, 9.594, 5.903], [8.754, 8.41, 8.467], [7.418, 6.052, 10.628], [2.588, 7.325, 10.466], [3.255, 2.331, 9.796], [2.573, 0.771, 5.871], [4.541, 2.48, 7.006], [5.128, 10.182, 6.036], [1.547, 8.227, 11.372], [2.87, 5.921, 12.956], [8.812, 10.394, 10.846], [7.875, 2.784, 13.457], [6.8, 4.689, 9.976], [7.146, 5.472, 13.298], [3.826, 0.435, 12.052], [2.711, 3.424, 10.88], [10.133, 10.112, 11.79], [2.347, 10.496, 7.307], [9.075, 7.135, 12.448], [4.578, 6.407, 7.786], [9.334, 2.954, 9.918], [9.109, 1.306, 10.067], [3.712, 3.227, 15.803], [5.467, 4.244, 10.73], [7.896, 7.128, 7.954], [5.435, 1.147, 6.718], [3.135, 2.264, 6.21], [9.962, 4.317, 6.998], [4.158, 1.39, 13.304], [4.354, 2.448, 8.612], [2.32, 7.533, 7.696], [6.473, 6.124, 6.027], [8.878, 5.3, 6.274], [1.109, 0.936, 5.19], [3.701, 8.174, 9.556], [0.96, 6.769, 8.171], [9.624, 3.639, 8.445], [4.681, 8.892, 6.921], [5.628, 5.337, 7.178], [1.866, 1.861, 9.092], [3.78, 10.468, 5.112], [8.66, 9.054, 9.924], [10.007, 9.921, 14.986], [1.085, 10.004, 9.629], [5.921, 5.622, 23.652], [7.176, 2.12, 25.234], [8.748, 0.248, 20.145], [6.157, 2.084, 21.424], [8.644, 5.624, 23.839], [5.922, 2.12, 23.652], [5.884, 0.371, 25.608], [3.45, 7.358, 20.172], [5.882, 7.376, 25.608], [1.964, 0.385, 21.844], [9.355, 0.036, 17.786], [2.141, 9.887, 16.472], [0.629, 3.872, 25.6], [9.76, 7.372, 24.127], [8.785, 7.467, 18.299], [0.63, 1.42, 16.62], [4.293, 8.382, 15.73], [3.365, 0.356, 20.402], [5.713, 1.168, 18.205], [7.178, 9.118, 25.234], [4.609, 5.538, 19.997], [3.396, 2.123, 23.848], [5.924, 9.117, 23.65], [9.758, 3.872, 24.126], [0.63, 0.371, 25.601], [9.97, 5.847, 20.034], [8.646, 9.121, 23.84], [6.853, 3.929, 20.574], [9.971, 9.071, 20.129], [4.508, 7.375, 24.138], [2.191, 9.227, 19.894], [8.325, 7.37, 25.657], [3.07, 3.872, 25.66], [4.718, 7.246, 21.955], [5.882, 3.874, 25.609], [10.059, 3.82, 21.977], [8.323, 3.872, 25.652], [1.921, 9.121, 25.233], [9.944, 0.479, 21.875], [0.628, 7.372, 25.601], [5.134, 7.956, 18.281], [4.589, 9.126, 20.402], [6.017, 5.693, 21.522], [4.796, 3.821, 21.996], [0.746, 2.165, 21.494], [0.672, 5.616, 23.644], [4.155, 5.164, 13.593], [1.922, 5.62, 25.232], [7.177, 5.622, 25.233], [2.025, 7.314, 21.576], [4.769, 0.518, 21.989], [0.625, 3.798, 17.624], [9.759, 0.373, 24.128], [3.394, 9.124, 23.848], [3.069, 0.372, 25.663], [3.394, 5.624, 23.846], [0.668, 2.12, 23.646], [8.325, 0.37, 25.655], [4.51, 0.373, 24.139], [7.407, 9.043, 19.859], [8.747, 7.42, 20.449], [0.924, 9.104, 21.527], [6.161, 9.12, 21.586], [4.51, 3.874, 24.136], [9.542, 5.121, 14.884], [3.366, 3.837, 20.439], [2.073, 3.857, 21.906], [0.671, 9.117, 23.646], [8.642, 2.121, 23.839], [1.923, 2.121, 25.232], [3.068, 7.372, 25.661], [0.781, 5.522, 21.541], [6.662, 10.034, 17.535], [7.05, 8.041, 17.836], [6.217, 4.131, 15.315], [7.395, 8.129, 16.003], [8.492, 4.002, 18.151], [2.302, 1.651, 14.894], [10.551, 7.23, 14.11], [2.291, 6.992, 13.993], [2.631, 7.405, 18.09], [9.986, 2.44, 17.732], [4.011, 0.103, 18.255], [0.26, 7.893, 16.494], [10.031, 1.884, 19.62], [5.495, 3.419, 12.736], [6.91, 4.701, 18.66], [6.585, 5.99, 17.271], [6.351, 9.731, 14.01], [7.431, 10.348, 11.705], [7.678, 0.143, 15.49], [4.741, 2.035, 19.943], [4.804, 9.661, 11.923], [7.22, 1.499, 19.468], [2.229, 2.159, 20.007], [7.321, 0.37, 21.693], [5.703, 6.77, 14.865], [5.522, 3.456, 17.838], [7.081, 6.284, 19.763], [10.055, 7.367, 22.058], [0.219, 9.771, 16.658], [8.707, 2.53, 16.085], [3.62, 8.822, 17.332], [0.017, 3.416, 10.926], [2.086, 5.384, 19.856], [8.192, 3.885, 14.835], [7.289, 7.386, 21.919], [0.5, 6.104, 18.026]]}, "run_times": ["melt and quench of 2 cells with the learned potential PET-MAD, 64 runs (180 atoms): 2,250 to 5,180 s each on 4 vCPUs (AMD EPYC, Intel Xeon).", "r²SCAN relaxation, 128 runs (180 atoms): 137 to 967 s each on 16 vCPUs (AMD EPYC, Intel Xeon).", "HSE06 single point, 4 runs (180 atoms): 591 to 1,078 s each on 16 vCPUs (AMD EPYC, Intel Xeon)."]}